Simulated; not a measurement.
{"formula": "Y4ZnAl", "space_group": "P4/mmm", "property": "relaxed structure and formation energy", "method": {"name": "r²SCAN", "program": "dft", "known_error": "On alloys and other crystals with few anions or none in our tests, it missed measured formation enthalpies by 0.05 eV per atom and volumes by 1.5% on average. Its competing phases and elements may have used any of our builds. Put on one zero, their energies agreed within 0.13 meV per atom in nine of ten, but about one magnetic run in fifty ended in another state."}, "notes": ["A learned potential took the relaxation's first steps, and DFT finished it. No distortion of lower symmetry was looked for, except any that an order of spins or orbitals brings, so the crystal may be unstable against one.", "The hull is built from a list of measured and predicted phases of these elements, in the same method. Most of those were relaxed by a learned potential and then loosely by DFT, which in a few left the potential's cell as it was.", "In our tests the cohesive energies of 22 transition metals missed by 0.4 eV per atom on average, and a compound carries its elements' errors in proportion.", "The states at the Fermi level are averaged over about 0.1 eV.", "A label such as Y1 counts that element's sites, in the structure's order.", "The formation energy is relative to hcp Y (ferromagnetic in r²SCAN, unlike the real metal; the moments lower that metal by about 40 meV per Y atom), hcp Zn and fcc Al.", "Our list of phases has no other structure of this formula, so none was compared.", "r²SCAN can give a metal moments that are too large, or that the real one lacks, and can choose the wrong order."], "values": {"formation_energy_eV_per_atom": -0.267, "energy_above_hull_meV_per_atom": 37, "cohesive_energy_eV_per_atom": 3.86, "band_gap_eV": 0.0, "states_at_fermi_level_per_eV_per_atom": 0.57, "unenhanced_sommerfeld_coefficient_mJ_per_K2_per_mol_of_atoms": 1.34, "density_g_per_cm3": 4.64, "volume_Å3_per_atom": 26.71, "magnetic_order": "antiferromagnetic", "kind_of_order_is_decided_in_this_method": true, "net_moment_μB_per_formula_unit": 0.0, "dimensions_of_bonding": 3, "is_polar": false, "nearest_neighbours_Å": {"Y–Zn": 3.09, "Y–Al": 3.14}, "neighbours": {"Y1": "4 Al at 3.14 Å and 9 Y (4 at 3.59, 4 at 3.64 and 1 at 3.68 Å)", "Y2": "4 Zn at 3.09 Å and 9 Y (1 at 3.53, 4 at 3.59 and 4 at 3.64 Å)", "Zn": "8 Y at 3.09 Å [cube]", "Al": "8 Y at 3.14 Å"}, "shortest_distances_of_other_pairs_Å": {"Zn–Zn": 3.59, "Al–Al": 3.59}, "lowest_mixture_of_other_formulas": [{"formula": "Y2Al", "space_group": "Pnma", "share_of_atoms": 0.5, "formation_energy_eV_per_atom": -0.336, "structure_is_from": "the Materials Project"}, {"formula": "Y2Zn", "space_group": "Pnma", "share_of_atoms": 0.5, "formation_energy_eV_per_atom": -0.273, "structure_is_from": "OQMD"}], "energy_above_that_mixture_meV_per_atom": 37}, "structure": {"cell": {"a": 3.59, "c": 12.433}, "sites": [["Y", "2g", 0, 0, 0.3519], ["Y", "2h", 0.5, 0.5, 0.1421], ["Zn", "1a", 0, 0, 0], ["Al", "1d", 0.5, 0.5, 0.5]], "relaxed_in": "r²SCAN", "before_relaxation": {"source": "a calculated one from the Alexandria database", "space_group": "P4/mmm", "cell": {"a": 3.561, "c": 12.666}, "sites": [["Y", "2g", 0, 0, 0.3508], ["Y", "2h", 0.5, 0.5, 0.14], ["Zn", "1a", 0, 0, 0], ["Al", "1d", 0.5, 0.5, 0.5]]}}, "run_times": {"relaxation_and_ground_state": ["The learned potential PET-MAD, first guess at the structure, which DFT may not use (6 atoms): 13 s on 4 vCPUs (AMD EPYC).", "r²SCAN single point, 16 runs: from 8 s (6 atoms, 288 k-points, light settings) to 26 s (6 atoms, 288 k-points, spin-polarised, light settings) on 4 vCPUs (AMD EPYC), summing to 5.0 min.", "r²SCAN single point, 7 runs (12 atoms, 144 k-points, spin-polarised, light settings): 7 to 17 s each on 16 vCPUs (AMD EPYC), summing to 77 s.", "r²SCAN relaxation, 4 runs (spin-polarised): from 13 s (6 atoms, 256 k-points, 5 steps) to 32 s (12 atoms, 300 k-points, 3 steps) on 16 vCPUs (AMD EPYC), summing to 95 s.", "r²SCAN single point with band energies (12 atoms, 300 k-points, bands at 218 k-points, spin-polarised): 43 s on 16 vCPUs (AMD EPYC).", "Together these used 78 vCPU-minutes."]}}